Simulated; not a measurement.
{"formula": "Y2Rh4ZnGa3", "space_group": "P-4m2", "property": "orbital make-up of the electronic states", "method": {"name": "r²SCAN, with Löwdin's projections of the states", "program": "our DFT code", "known_error": "In our tests on 61 crystals, our DFT code and VASP agreed within 0.05 eV on a centre and 1 point on a share nine times in ten, but another choice of orbitals often changes a share by 10 to 60% of itself, and typically moves a centre by 0.1 eV, or by 0.3 for an early metal's d and 0.7 for a metal's p."}, "notes": ["Our DFT code projects the states on free atoms' orbitals, made orthogonal by Löwdin's method, and our own script averages over energy, so counts and shares are approximate.", "A shell's centre is the mean energy of the middle 80% of its filled states, over all its element's atoms, and its marks are the means around their 10% and 90% points. Its count includes its share of the bonds, so a formally empty shell has one too.", "In our tests against measurement (in arXiv:1505.05245 and arXiv:2007.11150), r²SCAN put the d states of Zn and Cd 1.6 to 3.2 eV too high.", "Energies are from the Fermi level, and states are counted down to −12 eV, or −17 for Y 4d, Zn 3d, Ga 4s and Ga 4p. A shell may have gaps between its marks, so its centre is a mean and needn't be a level. Weight in a distant band can pull a mark far out, and the centre too.", "Densities of states are of both spins, and are converged to about 5%, except beside narrow peaks and in dips. Those at the Fermi level are averaged over about 0.1 eV, so beside a steep edge they take in its tail.", "The rest of the states lies in shells that aren't named, such as most elements' outer s, or in no orbital, as between the atoms. Most metals' empty p shells aren't projected on, so their neighbours' counts and shares take in part of that weight.", "The d shell of Y is wide enough to take in part of the neighbours' states, so its weight in the filled states and at the Fermi level can be too high."], "structure": {"cell": {"a": 4.214, "c": 9.942}, "sites": [["Y", "2g", 0, 0.5, 0.2387], ["Rh", "1a", 0, 0, 0], ["Rh", "1b", 0.5, 0.5, 0], ["Rh", "2g", 0, 0.5, 0.6304], ["Zn", "1c", 0.5, 0.5, 0.5], ["Ga", "1d", 0, 0, 0.5], ["Ga", "2g", 0, 0.5, 0.8736]], "relaxed_in": "r²SCAN", "starting_structure": "a calculated one from the Alexandria database"}, "values": {"filled_shells": {"Y 4d": {"electrons_per_atom": 1.8, "centre_eV": -2.69, "lower_mark_eV": -6.5, "upper_mark_eV": -0.4}, "Rh 4d": {"electrons_per_atom": 8.5, "centre_eV": -2.5, "lower_mark_eV": -4.3, "upper_mark_eV": -1.3}, "Zn 3d": {"electrons_per_atom": 9.9, "centre_eV": -7.32, "lower_mark_eV": -7.5, "upper_mark_eV": -6.9}, "Ga 4s": {"electrons_per_atom": 1.2, "centre_eV": -7.07, "lower_mark_eV": -8.4, "upper_mark_eV": -3.1}, "Ga 4p": {"electrons_per_atom": 2.2, "centre_eV": -3.09, "lower_mark_eV": -5.3, "upper_mark_eV": -0.6}}, "states_at_the_fermi_level_per_eV_per_atom": 0.44, "mean_states_per_eV_per_atom_in_ranges_from_the_fermi_level": {"−1.5 to 0 eV": 0.55, "−0.3 to 0 eV": 0.43, "0 to 0.3 eV": 0.43, "0 to 1.5 eV": 0.57}, "shares_at_the_fermi_level_percent": {"Rh 4d": 31, "Ga 4p": 28, "Y 4d": 27, "Ga 4s": 3, "the rest": 11}, "states_at_the_fermi_level_per_eV_per_atom_of_its_element": {"Y 4d": 0.6, "Rh 4d": 0.34, "Zn 3d": 0.012, "Ga 4s": 0.051, "Ga 4p": 0.41}}, "ground_state": {"method": "r²SCAN", "program": "our DFT code", "energy_above_hull_meV_per_atom": 20, "magnetic_order": "none"}, "notes_on_the_results": {"notes": ["Within 1.5 eV of the Fermi level the density of states, per eV and atom and averaged over about 0.1 eV, is highest (1.07) at the lower end of that range. Within 1.5 eV of the Fermi level it is lowest (0.35) at −0.45 eV."]}, "run_times": {"this_property": ["Our DFT code, r²SCAN single point with density of states (10 atoms, 324 k-points, 1,792-point k-mesh for the density of states): 32 s on 16 vCPUs (AMD EPYC)."]}}